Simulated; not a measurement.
{"formula": "Y6Co2Au", "space_group": "Immm", "property": "plasma frequency and Fermi velocity", "method": {"name": "r²SCAN", "program": "The DFT code and BoltzTraP2 26.3.1", "known_error": "In our tests on 28 metals, its plasma frequencies missed the measured ones by 13% in the median and were mostly too high, most of all in the magnets Fe and FeSn, at 1.7 and 2.6 times the measured."}, "notes": ["BoltzTraP2 interpolated the bands from 591 irreducible k-points. The sums over the Fermi surface are at 300 K, without spin–orbit coupling. The plasma frequency is Drude's, unscreened. All electrons are taken to have one mean free path λ, which isn't calculated. Correlations that make electrons heavier are left out.", "These are the figures of the magnetic order that is given, and can change much with that order.", "The remaining notes are on the crystal's structure and ground state.", "r²SCAN puts the magnetic metals Cr, Fe and Co too low in energy beside many of their compounds, so one that has been made can seem unstable, most of all where that element is among its competing phases.", "r²SCAN can give a metal moments that are too large, or that the real one lacks, and can choose the wrong order."], "values": {"plasma_frequency_eV": 1.64, "rms_fermi_velocity_1e5_m_per_s": 1.9, "resistivity_times_mean_free_path_1e-16_ohm_m2": 37.1, "lowest_plasma_frequency_eV": 1.48, "highest_plasma_frequency_eV": 1.87, "resistivity_times_mean_free_path_along_best_axis_1e-16_ohm_m2": 28.6, "resistivity_times_mean_free_path_along_worst_axis_1e-16_ohm_m2": 46.2, "spin_polarisation_of_current_percent": 16}, "structure": {"cell": {"a": 9.37, "b": 9.673, "c": 9.797}, "sites": [["Y", "8l", 0, 0.2943, 0.2201], ["Y", "8m", 0.2067, 0, 0.1783], ["Y", "8n", 0.2922, 0.316, 0], ["Co", "4g", 0, 0.1156, 0], ["Co", "4i", 0, 0, 0.3892], ["Au", "2b", 0, 0.5, 0.5], ["Au", "2d", 0.5, 0, 0.5]], "relaxed_in": "r²SCAN", "starting_structure": "a calculated one from the Alexandria database"}, "ground_state": {"method": "r²SCAN", "program": "dft", "energy_above_hull_meV_per_atom": 40, "magnetic_order": "ferrimagnetic"}, "notes_on_the_results": {"notes": ["The plasma frequency is 1.87 eV along a, 1.54 along b and 1.48 along c, with a root mean square of 1.64.", "The resistivity times λ is 28.6 × 10⁻¹⁶ Ω m² along a, 41.0 along b and 46.2 along c, with a harmonic mean of 37.1.", "The mean plasma frequency is 1.25 eV for the majority spin and 1.06 eV for the minority spin, which add in squares. In these sums the two spins have 0.40 and 0.30 states per eV and atom, with root-mean-square velocities of 1.91 and 1.88 × 10⁵ m/s. With one relaxation time, the current's spin polarisation is 16%, in favour of the majority spin."]}, "run_times": {"this_property": ["r²SCAN single point with band energies, 8 runs (18 atoms, 6×6×6 k-mesh, spin-polarised): from 66 s (bands at 38 k-points) to 2.2 min (bands at 320 k-points) on 16 vCPUs, summing to 15 min.", "BoltzTraP2, band interpolation and Boltzmann transport, 4 runs (18 atoms): from 4 s (22 bands, 38 irreducible k-points) to 8 s (23 bands, 591 irreducible k-points) on 4 vCPUs (AMD EPYC), summing to 21 s.", "Together these used 4.0 vCPU-hours."]}}